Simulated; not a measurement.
{"formula": "Cu2ZnGeSe4", "space_group": "I-4", "property": "relaxed structure and ground state", "method": {"name": "BEEF-vdW", "program": "VASP 6.6.1", "in_general": "The crystal is relaxed with density functional theory in VASP, a plane-wave PAW code, using BEEF-vdW, a nonlocal van der Waals functional that was trained on molecules, solids and surfaces, with spin. DFT starts from a learned potential's guess (PET-MAD or PET-OMat) where that lies near the starting structure, and from the starting structure too where the guess goes far. A few collinear magnetic orders are tried wherever a moment survives, and the relaxation keeps the starting symmetry unless such an order lowers it. All this is at 0 K, for perfectly ordered crystals, without zero-point energy, spin–orbit coupling or a Hubbard U. VASP gives the energies, forces and stresses, and our own optimiser moves the atoms and the cell, with the stress corrected for the finite cutoff."}, "structure": {"cell": {"a": 5.726, "c": 11.343}, "sites": [["Cu", "2a", 0, 0, 0], ["Cu", "2c", 0, 0.5, 0.25], ["Zn", "2b", 0, 0, 0.5], ["Ge", "2d", 0, 0.5, 0.75], ["Se", "8g", 0.2466, 0.2452, 0.1254]], "relaxed_in": "BEEF-vdW", "starting_structure": "a calculated one from the Open Quantum Materials Database", "before_relaxation": {"space_group": "I-4", "cell": {"a": 5.679, "c": 11.235}, "sites": [["Cu", "2a", 0, 0, 0], ["Cu", "2c", 0, 0.5, 0.25], ["Zn", "2b", 0, 0, 0.5], ["Ge", "2d", 0, 0.5, 0.75], ["Se", "8g", 0.2434, 0.2463, 0.1252]]}}, "values": {"volume_Å3_per_atom": 23.24, "density_g_per_cm3": 5.19, "formation_energy_eV_per_atom": -0.362, "band_gap_eV": 0.0, "magnetic_order": "none"}, "notes_on_the_results": {"notes": ["Relaxed Cu₂ZnGeSe₄: space group I-4, 8 atoms in the primitive cell, 23.24 Å³ per atom, 5.19 g/cm³", "Neighbours: Cu1 has 4 Se at 2.45 Å [CuSe₄ tetrahedron]. Cu2 has 4 Se at 2.47 Å [CuSe₄ tetrahedron]. Zn has 4 Se at 2.50 Å [ZnSe₄ tetrahedron]. Ge has 4 Se at 2.46 Å [GeSe₄ tetrahedron]. Se has 2 Cu at 2.45 and 2.47 Å, 1 Ge at 2.46 Å and 1 Zn at 2.50 Å.", "Formation energy: −0.362 eV per atom, from fcc Cu (space group Fm-3m), hcp Zn (space group P6_3/mmc), Ge (space group Fd-3m) and trigonal Se (space group P3_121).", "Magnetism: no moments. No lower state came from starting with parallel spins.", "Band gap (BEEF-vdW): none, or under 0.05 eV, as the valence and conduction bands touch or nearly do. They are at most 0.01 eV apart, and the search goes no further. The density of states at the Fermi level, averaged over about 0.1 eV, is under 0.02 per eV per atom."]}, "run_times": {"this_calculation": ["The learned potential PET-MAD, first guess at the structure, which DFT may not use (8 atoms): 13 s on 4 vCPUs (AMD EPYC).", "VASP, BEEF-vdW single point, 4 runs (8 atoms): from 40 s (32 k-points, spin-polarised, light settings) to 1.7 min (128 k-points, spin-polarised, light settings) on 16 vCPUs, summing to 4.6 min.", "The learned potential PET-OMat, finite-difference Hessian to precondition DFT's relaxation (8 atoms): 11 s on 4 vCPUs (Intel Xeon).", "VASP, BEEF-vdW relaxation (8 atoms, 128 k-points, 3 steps): 3.2 min on 16 vCPUs (AMD EPYC).", "VASP, BEEF-vdW single point with band energies (8 atoms, 245 k-points, bands at 429 k-points): 3.8 min on 16 vCPUs (Intel Xeon).", "Together these used 3.1 vCPU-hours."]}}